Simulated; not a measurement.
{"formula": "SmPt4In", "space_group": "F-43m", "property": "Bader charges", "method": {"name": "r²SCAN, with Bader's analysis of the density", "program": "our DFT code", "known_error": "In our tests on ten compounds of lanthanides with 4f in the core, our DFT code's charge on the lanthanide was 0.03 to 0.08 e higher than VASP's, and no other element's differed by more."}, "notes": ["A Bader charge is not an oxidation state: in a salt it's usually smaller, and in an alloy it also counts how the atoms share the space.", "Our own script averages the atoms' charges, and gives any maximum of the density on a bond between two like atoms of a non-metal or metalloid to those atoms.", "Electrons between the atoms, as in an electride, count as an atom's unless the density has a maximum there.", "The values leave out spin–orbit coupling.", "The remaining notes are on the crystal's structure and ground state.", "Sm is calculated as trivalent, with its 4f electrons held in the core, so their moment and levels are left out. Its PAW file is pslibrary's, regenerated with an added f projector that was set by agreement with VASP.", "The ground state's values with spin–orbit coupling are our DFT code's without it, plus the changes that VASP finds in r²SCAN, since our DFT code can't add it with our PAW files that hold 4f electrons in the core."], "values": {"mean_charges_e": {"Sm": 1.71, "Pt": -0.6, "In": 0.69}, "mean_basin_volumes_Å3": {"Sm": 16.6, "Pt": 19.0, "In": 18.0}}, "structure": {"cell": {"a": 7.623}, "sites": [["Sm", "4a", 0, 0, 0], ["Pt", "16e", 0.6245, 0.6245, 0.6245], ["In", "4c", 0.25, 0.25, 0.25]], "relaxed_in": "r²SCAN", "starting_structure": "a calculated one from the Materials Project"}, "ground_state": {"method": "r²SCAN", "program": "our DFT code", "energy_above_hull_meV_per_atom": 0, "magnetic_order_without_4f_moments": "none"}, "run_times": {"this_property": ["Our DFT code, r²SCAN single point with Bader charges (6 atoms, 9×9×9 k-mesh): 19 s on 4 vCPUs (AMD EPYC)."]}}